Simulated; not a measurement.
{"formula": "Cs2RbCo(CN)6", "space_group": "P2_1/c", "property": "surface energy and band edges", "of": {"face": "(0 1 0)", "termination": "N (out of CN2), with CN (out of CN2) at 0.94 Å, C at 1.52 Å, Cs at 1.91 Å, N at 2.09 Å, C at 2.27 Å, RbCo at 2.52 Å, C at 2.76 Å, N at 2.95 Å, Cs at 3.13 Å, C at 3.52 Å, CN2 at 4.11 Å, CN2 at 5.06 Å and C at 5.66 Å beneath it as cut"}, "method": {"name": "r²SCAN on a slab, with HSE06 for the band edges that are marked so", "program": "dft", "known_error": "In our tests on ten faces, ionisation energies were on average 0.4 eV off in HSE06 and 0.8 in r²SCAN, and up to 1.1 and 1.7 too low (MgO), and seven faces' affinities 0.3 and 0.4 eV off on average, and up to 0.9 and 1.2; the surface energy is untested."}, "notes": ["The band edges are the crystal's own, and leave out the face's states in the gap.", "The cut isn't flat, but goes round some atoms.", "The cut breaks 6.9 Cs–N (3.22 to 3.68 Å) and 4.6 Rb–N (2.96 to 3.01 Å) bonds per nm², for the two new faces together.", "The slab is bare and stoichiometric. A learned potential (PET-OMat) chose its cut and starting positions, from which r²SCAN relaxed it, with its middle held. A reconstruction may have been missed.", "The remaining notes are on the crystal's structure and ground state.", "The gap in r²SCAN is typically 20 to 30% too narrow, by our tests.", "r²SCAN puts the magnetic metals Cr, Fe and Co too low in energy beside many of their compounds, so this crystal's energy above the hull may be too high."], "caution": "Some of these results are doubtful; see the notes after them.", "values": {"surface_energy_J_per_m2": 0.22, "ionisation_energy_eV": 7.59, "electron_affinity_eV": 2.69, "ionisation_energy_hse06_eV": 8.73, "electron_affinity_hse06_eV": 1.81, "gap_at_face_eV": 4.42, "filled_surface_states_above_valence_top_eV": 0.48, "tensile_surface_stress_averaged_over_directions_N_per_m": -0.1, "outer_atoms_move_out_from_slab_middle_A": {"N": -0.21}}, "structure": {"cell": {"a": 7.75, "b": 8.274, "c": 13.471, "beta": 124.13}, "sites": [["Cs", "4e", 0.2209, 0.0738, 0.7466], ["Rb", "2a", 0, 0, 0], ["Co", "2d", 0.5, 0, 0.5], ["C", "4e", 0.2681, 0.1208, 0.4657], ["C", "4e", 0.3377, 0.6888, 0.9532], ["C", "4e", 0.4233, 0.0296, 0.3424], ["N", "4e", 0.121, 0.1935, 0.442], ["N", "4e", 0.2343, 0.6957, 0.4234], ["N", "4e", 0.377, 0.0516, 0.245]], "relaxed_in": "r²SCAN", "starting_structure": "a calculated one from the Open Quantum Materials Database", "slab": {"atoms": 96, "thickness_A": 24.8, "surface_cell": {"a": 7.75, "b": 11.15, "gamma": 91.0}}}, "ground_state": {"method": "r²SCAN", "program": "dft", "energy_above_hull_meV_per_atom": 26, "magnetic_order": "none"}, "notes_on_the_results": {"notes": ["The band edges in HSE06 rest on its gap for the crystal, of 6.93 eV. If this gap lies between the filled and the empty d levels of Co, HSE06 may overstate it, since in pyrite it sets such levels over 1 eV farther apart than GW does (Zhang and Jiang, 2021, Front. Chem. 9, 747972)."]}, "run_times": {"this_property": ["The learned potential PET-OMat, first guess at the structure, which DFT may not use (32 atoms): 10 s on 4 vCPUs (Intel Xeon).", "The learned potential PET-OMat, screening and relaxations of candidate slabs, 4 runs (at most 128 atoms): from 2.1 min (1 face) to 12 min (12 faces) on 16 vCPUs (Intel Xeon), summing to 21 min.", "r²SCAN relaxation in a fixed cell, 8 runs (cell with vacuum): from 22 s (32 atoms, 6 k-points, 6 steps) to 75 s (96 atoms, 4 k-points, 5 steps) on 16 vCPUs (AMD EPYC), summing to 6.4 min.", "r²SCAN single point, 12 runs: from 7 s (32 atoms, 3×3×3 k-mesh) to 47 s (96 atoms, 6 k-points, cell with vacuum) on 16 vCPUs, summing to 4.5 min.", "r²SCAN single point, 3 runs (32 atoms): from 19 s (18 k-points) to 34 s (4 k-points, cell with vacuum) on 4 vCPUs (Intel Xeon), summing to 85 s.", "r²SCAN single point with band energies, 4 runs (cell with vacuum): from 50 s (64 atoms, 9 k-points, bands at 16 k-points) to 1.7 min (96 atoms, 6 k-points, bands at 14 k-points) on 16 vCPUs (AMD EPYC), summing to 5.0 min.", "r²SCAN single point with band energies, 2 runs (32 atoms, bands at 1 k-point): 14 s (8 k-points) and 19 s (12 k-points) on 4 vCPUs (Intel Xeon).", "HSE06 single point with band energies (32 atoms, 8 k-points, bands at 1 k-point): 21 s on 32 vCPUs (Intel Xeon).", "HSE06 single point, 4 runs (4 k-points, cell with vacuum): from 47 s (32 atoms) to 2.1 min (64 atoms) on 16 vCPUs (AMD EPYC), summing to 5.7 min.", "Together these used 12 vCPU-hours.", "These runs were for 4 cuts of its faces together."]}}